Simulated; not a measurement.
{"formula": "SrLaAg2", "space_group": "Amm2", "property": "plasma frequency and Fermi velocity", "method": {"name": "r²SCAN", "program": "The DFT code and BoltzTraP2 26.3.1", "known_error": "In our tests on 28 metals, its plasma frequencies missed the measured ones by 13% in the median and were mostly too high, most of all in the magnets Fe and FeSn, at 1.7 and 2.6 times the measured."}, "notes": ["BoltzTraP2 interpolated the bands from 735 irreducible k-points. The sums over the Fermi surface are at 300 K, without spin–orbit coupling. The plasma frequency is Drude's, unscreened. All electrons are taken to have one mean free path λ, which isn't calculated. Correlations that make electrons heavier are left out."], "caution": "The crystal's structure or ground state is in some doubt; see the notes after the results.", "values": {"plasma_frequency_eV": 3.51, "rms_fermi_velocity_1e5_m_per_s": 4.38, "resistivity_times_mean_free_path_1e-16_ohm_m2": 18.3, "lowest_plasma_frequency_eV": 2.75, "highest_plasma_frequency_eV": 4.15, "resistivity_times_mean_free_path_along_best_axis_1e-16_ohm_m2": 12.8, "resistivity_times_mean_free_path_along_worst_axis_1e-16_ohm_m2": 29.5}, "structure": {"cell": {"a": 4.95, "b": 4.166, "c": 11.589}, "sites": [["Sr", "2a", 0, 0, 0], ["La", "2b", 0.5, 0, 0.2757], ["Ag", "2a", 0, 0, 0.7176], ["Ag", "2b", 0.5, 0, 0.5677]], "relaxed_in": "r²SCAN", "starting_structure": "a calculated one from the Alexandria database"}, "ground_state": {"method": "r²SCAN", "program": "dft", "energy_above_hull_meV_per_atom": 33, "magnetic_order": "none"}, "notes_on_the_results": {"notes": ["The plasma frequency is 4.15 eV along a, 3.49 along b and 2.75 along c, with a root mean square of 3.51. On their own k-mesh, these sums have 0.73 states per eV and atom at the Fermi level.", "The resistivity times λ is 12.8 × 10⁻¹⁶ Ω m² along a, 19.3 along b and 29.5 along c, with a harmonic mean of 18.3.", "The remaining notes are on the crystal's structure and ground state.", "Another structure of this formula, one from Alexandria in space group P4/mmm, lies 12 meV per atom below the crystal."]}, "run_times": {"this_property": ["r²SCAN single point with band energies, 4 runs (4 atoms, 420 k-points): from 29 s (bands at 116 k-points) to 38 s (bands at 320 k-points) on 4 vCPUs (Intel Xeon), summing to 2.3 min.", "r²SCAN single point with band energies (4 atoms, 420 k-points, bands at 735 k-points): 16 s on 16 vCPUs (Intel Xeon).", "BoltzTraP2, band interpolation and Boltzmann transport, 3 runs (4 atoms, 4 bands): from 3 s (116 irreducible k-points) to 5 s (735 irreducible k-points) on 4 vCPUs (AMD EPYC), summing to 12 s.", "Together these used 14 vCPU-minutes."]}}